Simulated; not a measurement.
{"formula": "TaNb14Ir", "space_group": "Cmmm", "property": "Bader charges", "method": {"name": "r²SCAN, with Bader's analysis of the density", "program": "our DFT code", "known_error": "In our tests on over 100 crystals, our DFT code's and VASP's mean charges of an element differed by 0.01 e in the median, and by about 0.3 e at most, in perchlorates, where our DFT code's match a calculation with all the electrons."}, "notes": ["Sites are numbered by element in the order of the structure's list, and are given only where an element's atoms differ by 0.05 e or more.", "A Bader charge is not an oxidation state: in a salt it's usually smaller, and in an alloy it also counts how the atoms share the space.", "Our own script averages the atoms' charges, and gives any maximum of the density on a bond between two like atoms of a non-metal or metalloid to those atoms.", "Electrons between the atoms, as in an electride, count as an atom's unless the density has a maximum there.", "The values leave out spin–orbit coupling."], "structure": {"cell": {"a": 6.552, "b": 9.321, "c": 9.258}, "sites": [["Ta", "2a", 0, 0, 0], ["Nb", "2c", 0.5, 0, 0.5], ["Nb", "2d", 0, 0, 0.5], ["Nb", "4e", 0.25, 0.25, 0], ["Nb", "4f", 0.25, 0.25, 0.5], ["Nb", "8n", 0, 0.2489, 0.2477], ["Nb", "8o", 0.2513, 0, 0.2456], ["Ir", "2b", 0.5, 0, 0]], "relaxed_in": "r²SCAN", "starting_structure": "a calculated one from the Alexandria database"}, "values": {"mean_charges_e": {"Ta": -0.04, "Nb": 0.14, "Ir": -1.96}, "charges_of_unlike_sites_e": {"Nb1": 0.01, "Nb2": -0.01, "Nb3": 0.4, "Nb4": 0.02, "Nb5": 0.08, "Nb6": 0.21}, "mean_basin_volumes_Å3": {"Ta": 18.1, "Nb": 17.2, "Ir": 23.4}}, "ground_state": {"method": "r²SCAN", "program": "our DFT code", "energy_above_hull_meV_per_atom": 15, "magnetic_order": "none"}, "run_times": {"this_property": ["Our DFT code, r²SCAN single point with Bader charges (16 atoms, 800 k-points): 38 s on 16 vCPUs (AMD EPYC)."]}}